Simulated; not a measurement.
{"reaction": "[Y(H₂O)₈]³⁺ + C₄H₄O₆²⁻ ⇌ [Y(C₄H₄O₆)(H₂O)₅]⁺ + 3 H₂O", "what": "Binding of C₄H₄O₆²⁻, to give Y(III) with 1 × L-tartrate, at a net charge of +1", "ligand": {"name": "L-tartrate", "as_a_neutral_molecule": "C₄H₆O₆", "SMILES_without_its_movable_protons,_and_with_its_donors_numbered": "[O-:2]C(=[O:3])[C@H]([O-:1])[C@@H]([O-:6])C([O-:4])=[O:5]"}, "about": "An equilibrium in water at 25 °C and infinite dilution, of the sort that decides what wet etches, cleans and polishes dissolve and keep in solution. A complex here has one central atom, and is given in its lowest form found, with whatever number of bound waters that has. Ions and ligands are crossed to fill series, so many of these species would really precipitate, polymerise or react further, or form too slowly to be seen, and none of that is considered.", "series": ["Binding of C₄H₄O₆²⁻, to give M(III) with 1 × L-tartrate, at a net charge of +1", "Binding of L, with a charge of −2, to give Y(III) with 1 × L, at a net charge of +1", "Binding of C₄H₄O₆²⁻, to give Y(III) with n × L-tartrate, at a net charge of +3 − 2n"], "method": {"solvent": "There are two models of the water, both inside a continuum. The fuller one gives each solute 12 explicit outer waters, beyond any that are bound to its centre. The other has no outer waters. The continuum has no hydrogen bonds, and hydrates small or highly charged ions too weakly, so without outer waters a reaction that neutralises charge is often too favourable by many powers of ten.", "structures": "The learned potential OrbMol-v2, with a cheap continuum and corrections from DFT, searched the number of bound waters, the donors, the protons' places, the shape and the conformation. The lowest forms were then relaxed in B3LYP-D4 by PySCF, in C-PCM water with SMD's radii, with def2-SVP on H to F, def2-TZVP on heavier atoms (less the main groups' f functions), and diffuse functions on N, chalcogens and halogens. They were ranked by their free energy in ωB97M-V, the main method, less 8 kJ/mol for each bound water, which is our estimate of its gain from outer waters. The lowest was given outer waters, as were any close second and any likely form with one or two more bound waters, which may last only among outer ones. The lowest of those was then taken, by that method and the potential's vibrations, or by DFT's own where those were in doubt. It's used in every method. The model with no outer waters uses the form from which that cluster was begun, which needn't be its own lowest. Except under its clusters, a species is described below as it is with no outer waters.", "outer_waters": "The learned potential searched about 250 arrangements of the outer waters on that form, and B3LYP-D4 relaxed the whole of the likeliest cluster in which the solute keeps its protons and ligands. Its vibrations are from one-sided differences of DFT's forces, less the potential's estimate of their anharmonic error. A solute X has the chemical potential of X(H₂O)₁₂, less that of (H₂O)₁₂ at a twelfth of the liquid's concentration. One minimum so stands for the liquid's many arrangements. Bound waters may come off as it relaxes, which leaves more than 12 outer ones, and those further ones are subtracted at water's own chemical potential. The solute's conformation isn't searched again among the waters, so it may keep an inner hydrogen bond that they would really open. A free ligand, or an ion with only water's ligands, usually has the mean of two or three independent searches. Any CCSD(T) value with outer waters is ωB97M-V's, plus what CCSD(T) changes in the reaction without them, in which each proton is for this counted as H₃O⁺ less H₂O. There is none if a species has another form among the waters.", "free_energies": "All methods share the terms for nuclear motion: a rigid rotor with B3LYP-D4's unscaled harmonic vibrations, from differences of its forces, with Grimme's free-rotor entropy for modes under about 100 cm⁻¹. Small imaginary wavenumbers, which waters' nearly free turns often give, count as real. The terms include the spin's multiplicity and the symmetry number, which for a complex and its clusters is that of its donors on the nearest ideal polyhedron, halved if it's chiral and its ligand isn't. A linear complex has the whole molecule's, if that is larger. Other forms, conformers and orbital degeneracy aren't counted. Solutes are at 1 mol/L, and water is the pure liquid.", "energies": "Final energies are single points by PySCF, in the def2-TZVPD basis with density fitting, in SMD's continuum of water at 25 °C, with SMD18's radii for Br and I and at least 2 Å for each metal. Elements past Kr have def2's scalar-relativistic core potentials, and there is no other relativity, no spin–orbit coupling and no counterpoise correction. The second continuum is C-PCM, with 1.2 times the van der Waals radii (1.32 Å for H, and at least 2.4 Å for metals) and no surface tensions. The values in a vacuum are on the same structures. There most ions with two or more negative charges don't bind their last electrons, which only the basis holds in.", "water": "With outer waters, a water molecule's chemical potential is the step from (H₂O)₁₂ to (H₂O)₁₃, by the means of about 16 searches of each. Without them, it's that of one molecule in the continuum, at 55.34 mol/L.", "properties": "Charges, spins and Wiberg's bond orders are of ωB97M-V's orbitals in SMD, in intrinsic atomic orbitals that are built on the free atoms' Hartree–Fock orbitals. The frontier levels are that calculation's too, where the lowest empty one is often a diffuse state, and the dipole is about the centre of mass.", "tests": "Of 464 species that were searched again with twice the starts, 13 came out over 14 kJ/mol lower with outer waters, which is 2.5 powers of ten in a constant, and 13 as much higher. The largest fall was 25 kJ/mol. Of 925 searches of outer waters on ions that had several, 1 ended over 25 kJ/mol above their middle one, or the lower of two. Such a stray is left out, but wouldn't be noticed in a complex with a ligand, which nearly always has only one. In 189 reactions with no outer waters, ωB97M-V/def2-QZVPPD was 2.9 kJ/mol from the main method on average (4.2% of their free energies' mean size). In 189 reactions with no outer waters, ωB97M-V by Psi4 was 0.9 kJ/mol from the main method on average (1.3% of their free energies' mean size).", "runs": "The runs below include those on rival forms, whose warnings needn't apply to the forms that are used."}, "results": [{"model": "with 12 outer waters", "equation": "[Y(H₂O)₈]³⁺ + C₄H₄O₆²⁻ ⇌ [Y(C₄H₄O₆)(H₂O)₅]⁺ + 3 H₂O", "known_error": "Against 553 binding constants that were measured, or follow from measured constants, ωB97M-V's values with 12 outer waters were 2.5 powers of ten off on average (50% of their mean size), with a mean error of +1.8. The other methods' average misses were: PBE0-D3(BJ) 3.3, r²SCAN-D4 2.9, CCSD(T) 2.5 (on 131). Between like-charged cases that differ only in the ion or the ligand, the 2741 changes were off by 67% of their measured mean size, and 92% of the 1754 of a power of ten or more had the right sign. Within one oxidation state, the 2708 changes were off by 67% of their measured mean size, and 92% of the 1736 of a power of ten or more had the right sign. The check of ωB97M-V, whose marks were 2 powers of ten, 50% and 85%, was missed. For the 80 with a ligand that we class, like this one, as binding by three or more donors, the mean error was +6.2, with a standard deviation of 4.0. For the 22 with this case's charges, the mean error was +1.6, with a standard deviation of 1.7. For the 5 with this ion, the mean error was +0.7, with a standard deviation of 1.1. For the 13 with this ligand, the mean error was +1.7, with a standard deviation of 2.1.", "scatter": "Independent searches of one solute's outer waters scatter by about 6 kJ/mol, which here is a standard deviation of about 1.4 in the value.", "log₁₀ K of binding": {"ωB97M-V": 8.7, "PBE0-D3(BJ)": 11.2, "r²SCAN-D4": 9.6}, "agreement": "The 3 methods agree in sign, and span 2.5, or 29% of ωB97M-V's value. They share the structures and the model of the water, whose errors aren't in that spread."}, {"model": "with no outer waters", "equation": "[Y(H₂O)₈]³⁺ + C₄H₄O₆²⁻ ⇌ [Y(C₄H₄O₆)(H₂O)₅]⁺ + 3 H₂O", "known_error": "Against 553 binding constants that were measured, or follow from measured constants, ωB97M-V's values with no outer waters were 9.3 powers of ten off on average (185% of their mean size), with a mean error of +9.3. The other methods' average misses were: PBE0-D3(BJ) 10.0, r²SCAN-D4 10.1, LC-ωPBE-D3(BJ) 10.4, CCSD(T) 9.1 (on 188). Between like-charged cases that differ only in the ion or the ligand, the 2741 changes were off by 121% of their measured mean size, and 93% of the 1754 of a power of ten or more had the right sign. Within one oxidation state, the 2708 changes were off by 120% of their measured mean size, and 93% of the 1736 of a power of ten or more had the right sign. The check of ωB97M-V, whose marks were 2 powers of ten, 50% and 85%, was missed. For the 80 with a ligand that we class, like this one, as binding by three or more donors, the mean error was +16.8, with a standard deviation of 9.9. For the 22 with this case's charges, the mean error was +14.4, with a standard deviation of 6.3. For the 5 with this ion, the mean error was +8.9, with a standard deviation of 4.3. For the 13 with this ligand, the mean error was +6.7, with a standard deviation of 3.4.", "log₁₀ K of binding": {"ωB97M-V": 12.6, "PBE0-D3(BJ)": 12.5, "r²SCAN-D4": 11.8, "LC-ωPBE-D3(BJ)": 13.2}, "agreement": "The 4 methods agree in sign, and span 1.4, or 11% of ωB97M-V's value. They share the structures and the model of the water, whose errors aren't in that spread.", "in_another_continuum": {"ωB97M-V in C-PCM": 20.6}}], "free_energy's_parts_kJ_per_mol": {"ωB97M-V energy in a vacuum": -2029.6, "ωB97M-V SMD solvation": 1987.4, "B3LYP-D4 nuclear motion, with spin and symmetry": -29.7, "total with no outer waters": -72.0, "ωB97M-V change to the model with outer waters": 22.2, "total with 12 outer waters": -49.8}, "species": [{"species": "[Y(H₂O)₈]³⁺", "spin": "singlet", "coordination_number": 8, "shape": "square antiprismatic", "bonds_to_the_centre": [{"donor": "H₂O", "B3LYP-D4_lengths_Å": [2.389, 2.391, 2.397, 2.399, 2.399, 2.401, 2.405, 2.406], "ωB97M-V_bond_orders": [0.32, 0.32, 0.32, 0.32, 0.32, 0.32, 0.31, 0.31]}], "ωB97M-V_charges_e": {"Y": 1.52, "H₂O, on average": 0.18}, "most_positive_proton": {"on": "O", "ωB97M-V_charge_e": 0.436, "B3LYP-D4_bond_length_Å": 0.971}, "ωB97M-V_levels_eV": {"highest filled": -12.444, "lowest empty": 0.208}, "ωB97M-V_dipole_D": 4.04, "ωB97M-V_SMD_solvation_energy_kJ_per_mol": -1834.4, "B3LYP-D4_zero_point_energy_kJ_per_mol": 503.0, "symmetry_number": 8, "searched": {"relaxations by the learned potential": 264, "constitutions ranked by DFT": 12, "forms that DFT began to relax": 6}, "other_forms": [{"form": "[Y(H₂O)₉]³⁺", "spin": "singlet", "shape": "tricapped trigonal prismatic", "donors": {"H₂O": 9}, "free_energy_above_it_with_no_outer_waters_kJ_per_mol": {"ωB97M-V": 13.3, "PBE0-D3(BJ)": 19.5, "r²SCAN-D4": 11.7, "LC-ωPBE-D3(BJ)": 20.9}}], "forms_compared_with_outer_waters": {"about": "Each is from its own search, and as DFT left it. Their free energies are by ωB97M-V and the learned potential's vibrations, and are unsure by about 10 kJ/mol. ", "forms": [{"form": "[Y(H₂O)₈]³⁺", "spin": "singlet", "shape": "square antiprismatic", "donors": {"H₂O": 8}, "free_energy_kJ_per_mol": 0}, {"form": "[Y(H₂O)₉]³⁺", "spin": "singlet", "shape": "tricapped trigonal prismatic", "donors": {"H₂O": 9}, "free_energy_kJ_per_mol": 8}]}, "its_clusters_with_outer_waters": [{"hydrogen_bonds_given_to_the_outer_waters": 13, "hydrogen_bonds_taken_from_them": 3, "ωB97M-V_charge_on_them_e": 0.74, "B3LYP-D4_bonds_to_the_centre_Å": {"H₂O": [2.378, 2.38, 2.394, 2.396, 2.405, 2.412, 2.413, 2.464]}, "ωB97M-V_chemical_potential_less_that_with_no_outer_waters_kJ_per_mol": -17.4}, {"hydrogen_bonds_given_to_the_outer_waters": 15, "hydrogen_bonds_taken_from_them": 4, "ωB97M-V_charge_on_them_e": 0.79, "B3LYP-D4_bonds_to_the_centre_Å": {"H₂O": [2.383, 2.395, 2.408, 2.412, 2.413, 2.431, 2.438, 2.44]}, "ωB97M-V_chemical_potential_less_that_with_no_outer_waters_kJ_per_mol": -18.0}]}, {"species": "C₄H₄O₆²⁻", "spin": "singlet", "the_ligands'_movable_protons_are_on": {"alcohol O": 2}, "most_positive_proton": {"on": "O", "ωB97M-V_charge_e": 0.388, "B3LYP-D4_bond_length_Å": 0.979}, "ωB97M-V_most_negative_donor's_charge_e": -0.76, "ωB97M-V_levels_eV": {"highest filled": -9.441, "lowest empty": 1.04}, "ωB97M-V_dipole_D": 1.06, "ωB97M-V_SMD_solvation_energy_kJ_per_mol": -818.2, "B3LYP-D4_zero_point_energy_kJ_per_mol": 233.3, "symmetry_number": 2, "searched": {"relaxations by the learned potential": 220, "constitutions ranked by DFT": 2, "forms that DFT began to relax": 2}, "its_clusters_with_outer_waters": [{"hydrogen_bonds_given_to_the_outer_waters": 0, "hydrogen_bonds_taken_from_them": 10, "ωB97M-V_charge_on_them_e": -0.6, "ωB97M-V_chemical_potential_less_that_with_no_outer_waters_kJ_per_mol": -13.2}, {"hydrogen_bonds_given_to_the_outer_waters": 0, "hydrogen_bonds_taken_from_them": 9, "ωB97M-V_charge_on_them_e": -0.59, "ωB97M-V_chemical_potential_less_that_with_no_outer_waters_kJ_per_mol": -13.2}, {"hydrogen_bonds_given_to_the_outer_waters": 0, "hydrogen_bonds_taken_from_them": 9, "ωB97M-V_charge_on_them_e": -0.6, "ωB97M-V_chemical_potential_less_that_with_no_outer_waters_kJ_per_mol": -10.6}]}, {"species": "[Y(C₄H₄O₆)(H₂O)₅]⁺", "spin": "singlet", "coordination_number": 8, "shape": "dodecahedral", "bonds_to_the_centre": [{"donor": "carboxyl O of C₄H₄O₆", "B3LYP-D4_lengths_Å": [2.299, 2.323], "ωB97M-V_bond_orders": [0.42, 0.4]}, {"donor": "alcohol OH of C₄H₄O₆", "B3LYP-D4_lengths_Å": [2.444], "ωB97M-V_bond_orders": [0.27]}, {"donor": "H₂O", "B3LYP-D4_lengths_Å": [2.392, 2.396, 2.409, 2.428, 2.441], "ωB97M-V_bond_orders": [0.32, 0.32, 0.31, 0.3, 0.29]}], "ωB97M-V_charges_e": {"Y": 1.43, "C₄H₄O₆": -1.31, "H₂O, on average": 0.18}, "the_ligands'_movable_protons_are_on": {"alcohol O, bound to the centre": 1, "alcohol O": 1}, "most_positive_proton": {"on": "O", "ωB97M-V_charge_e": 0.436, "B3LYP-D4_bond_length_Å": 0.971}, "ωB97M-V_levels_eV": {"highest filled": -9.944, "lowest empty": 0.417}, "ωB97M-V_dipole_D": 31.46, "ωB97M-V_SMD_solvation_energy_kJ_per_mol": -572.8, "B3LYP-D4_zero_point_energy_kJ_per_mol": 556.1, "symmetry_number": 1, "searched": {"relaxations by the learned potential": 264, "constitutions ranked by DFT": 32, "forms that DFT began to relax": 9}, "other_forms": [{"form": "[Y(C₄H₄O₆)(H₂O)₄]⁺", "spin": "singlet", "shape": "capped trigonal prismatic", "donors": {"carboxyl O of C₄H₄O₆": 2, "alcohol OH of C₄H₄O₆": 1, "H₂O": 4}, "the_ligands'_movable_protons_are_on": {"alcohol O, bound to the centre": 1, "alcohol O": 1}, "free_energy_above_it_with_no_outer_waters_kJ_per_mol": {"ωB97M-V": 10.8, "PBE0-D3(BJ)": 4.7, "r²SCAN-D4": 11.7, "LC-ωPBE-D3(BJ)": 4.3}}, {"form": "[Y(C₄H₄O₆)(H₂O)₆]⁺", "spin": "singlet", "shape": "dodecahedral", "donors": {"carboxyl O of C₄H₄O₆": 1, "alcohol OH of C₄H₄O₆": 1, "H₂O": 6}, "the_ligands'_movable_protons_are_on": {"alcohol O, bound to the centre": 1, "alcohol O": 1}, "free_energy_above_it_with_no_outer_waters_kJ_per_mol": {"ωB97M-V": 29.1, "PBE0-D3(BJ)": 24.7, "r²SCAN-D4": 22.9, "LC-ωPBE-D3(BJ)": 30.8}}], "B3LYP-D4_harmonic_wavenumbers_cm⁻¹": "6 31 60 62 73 77 86 98 108 110 123 130 137 139 146 153 162 173 183 188 212 233 235 249 252 266 274 285 288 297 299 305 314 349 361 366 389 431 444 462 466 472 485 516 556 614 646 714 767 862 878 966 1044 1076 1132 1196 1214 1308 1326 1346 1358 1448 1450 1558 1564 1565 1578 1585 1631 1650 2998 3104 3636 3750 3753 3754 3755 3757 3760 3831 3832 3836 3836 3837", "B3LYP-D4_atoms_Å": "Y 0.000 0.000 0.000; O 1.115 -1.486 -1.394; C 1.197 -2.743 -1.171; O 1.890 -3.545 -1.814; C 0.391 -3.251 0.035; O -0.688 -2.335 0.223; C 1.250 -3.335 1.323; O 2.071 -4.478 1.284; C 2.089 -2.070 1.593; O 3.267 -2.232 1.951; O 1.513 -0.940 1.454; H 0.002 -4.257 -0.178; H 0.532 -3.408 2.163; O 0.992 1.732 1.382; O -1.615 -0.071 1.763; O -1.416 1.968 -0.282; O -1.522 -0.318 -1.840; O 1.249 1.312 -1.568; H -1.248 -2.615 0.966; H 2.953 -4.181 1.581; H 0.460 2.457 1.747; H 1.487 1.358 2.130; H -1.486 -0.719 2.474; H -1.867 0.757 2.201; H -1.505 2.600 0.449; H -1.259 2.506 -1.074; H -2.425 0.030 -1.774; H -1.606 -1.219 -2.190; H 1.688 2.119 -1.258; H 1.910 0.828 -2.089", "forms_compared_with_outer_waters": {"about": "Each is from its own search, and as DFT left it. Their free energies are by ωB97M-V and the learned potential's vibrations, and are unsure by about 10 kJ/mol. ", "forms": [{"form": "[Y(C₄H₄O₆)(H₂O)₅]⁺", "spin": "singlet", "shape": "square antiprismatic", "donors": {"carboxyl O of C₄H₄O₆": 2, "alcohol OH of C₄H₄O₆": 1, "H₂O": 5}, "the_ligands'_movable_protons_are_on": {"alcohol O, bound to the centre": 1, "alcohol O": 1}, "free_energy_kJ_per_mol": 0}, {"form": "[Y(C₄H₄O₆)(H₂O)₆]⁺", "spin": "singlet", "shape": "capped square antiprismatic", "donors": {"carboxyl O of C₄H₄O₆": 2, "alcohol OH of C₄H₄O₆": 1, "H₂O": 6}, "the_ligands'_movable_protons_are_on": {"alcohol O, bound to the centre": 1, "alcohol O": 1}, "free_energy_kJ_per_mol": 6}]}, "its_clusters_with_outer_waters": [{"hydrogen_bonds_given_to_the_outer_waters": 8, "hydrogen_bonds_taken_from_them": 4, "ωB97M-V_charge_on_them_e": 0.4, "B3LYP-D4_bonds_to_the_centre_Å": {"carboxyl O of C₄H₄O₆": [2.325, 2.357], "alcohol OH of C₄H₄O₆": [2.458], "H₂O": [2.368, 2.373, 2.407, 2.43, 2.44]}, "ωB97M-V_chemical_potential_less_that_with_no_outer_waters_kJ_per_mol": -34.9}], "the_first_cluster's_B3LYP-D4_atoms_Å": "Y 0.000 0.000 0.000; O 1.094 -1.486 -1.467; C 1.444 -2.662 -1.136; O 2.067 -3.453 -1.878; C 1.096 -3.079 0.299; O -0.026 -2.340 0.753; C 2.267 -2.813 1.273; O 3.314 -3.726 1.042; C 2.790 -1.362 1.232; O 4.023 -1.204 1.229; O 1.926 -0.426 1.231; H 0.881 -4.157 0.323; H 1.844 -2.958 2.285; O 0.345 1.914 1.474; O -1.702 -0.070 1.653; O -1.360 1.737 -0.962; O -1.852 -0.956 -1.248; O 1.588 1.270 -1.213; H -0.862 -2.816 0.489; H 4.132 -3.191 1.042; H 0.261 2.775 0.993; H 1.243 1.897 1.840; H -2.127 -0.906 1.986; H -1.572 0.505 2.422; H -1.083 2.640 -0.679; H -1.260 1.726 -1.945; H -2.564 -0.317 -1.402; H -1.731 -1.451 -2.115; H 1.413 2.110 -1.693; H 2.382 0.856 -1.638; O -1.314 6.434 0.537; H -1.997 6.746 -0.078; H -0.682 7.169 0.592; O 1.044 -5.989 -1.808; H 1.546 -5.139 -1.814; H 1.378 -6.486 -2.570; O 3.661 -2.160 -3.676; H 3.030 -2.664 -3.104; H 3.230 -2.109 -4.543; O -0.151 4.039 -0.132; H 0.319 4.111 -0.989; H -0.558 4.916 0.063; O -2.828 -2.374 2.494; H -3.771 -2.292 2.705; H -2.791 -2.937 1.693; O 0.580 -0.691 -3.993; H 0.919 -0.964 -3.104; H 1.350 -0.690 -4.580; O -2.311 -3.435 -0.051; H -2.452 -2.578 -0.506; H -2.039 -4.053 -0.774; O -1.411 -4.866 -2.215; H -2.007 -5.522 -2.607; H -0.543 -5.332 -2.095; O 3.823 0.214 -2.306; H 3.755 -0.611 -2.849; H 4.294 0.849 -2.866; O -1.590 -2.367 -3.464; H -1.395 -3.270 -3.126; H -0.761 -2.008 -3.841; O 0.926 3.543 -2.642; H 0.302 2.999 -3.180; H 1.577 3.906 -3.260; O -0.787 1.657 -3.650; H -0.290 0.817 -3.829; H -1.450 1.735 -4.351"}], "run_times": ["a search by a learned potential (OrbMol-v2, with a cheap continuum), with single points by B3LYP-D4 in C-PCM water in PySCF, 2 runs (3 to 31 atoms): 18 to 387 s each on 8 vCPUs (AMD EPYC).", "relaxation of the likeliest forms by B3LYP-D4 in C-PCM water, in PySCF, 2 runs (14 to 28 atoms): 79 to 905 s each on 8 vCPUs (AMD EPYC).", "a search by a learned potential (OrbMol-v2, with a cheap continuum), with single points and forces by B3LYP-D4 in C-PCM water in PySCF (31 atoms): 241 s on 8 vCPUs (Intel Xeon).", "relaxation of the likeliest forms by B3LYP-D4 in C-PCM water, in PySCF (3 atoms): 17 s on 4 vCPUs (AMD EPYC).", "vibrations by B3LYP-D4 in C-PCM water, in PySCF (3 atoms): 5 s on 4 vCPUs (AMD EPYC).", "def2-TZVPD single points in PySCF, in four functionals in SMD water, and in ωB97M-V also in C-PCM and a vacuum, 6 runs (3 to 28 atoms): 11 to 1,297 s each on 4 vCPUs (AMD EPYC, Intel Xeon).", "vibrations by B3LYP-D4 in C-PCM water, in PySCF, 5 runs (14 to 30 atoms): 124 to 1,564 s each on 16 vCPUs (AMD EPYC, Intel Xeon).", "a search of outer waters by a learned potential (OrbMol-v2, with a cheap continuum), 9 runs (50 to 69 atoms): 660 to 1,596 s each on 32 vCPUs (AMD EPYC, Intel Xeon).", "relaxation with outer waters by B3LYP-D4 in C-PCM water, in PySCF, 7 runs (50 to 64 atoms): 831 to 1,165 s each on 16 vCPUs (AMD EPYC).", "def2-TZVPD single points in PySCF, in three functionals in SMD water, 5 runs (61 to 66 atoms): 962 to 1,363 s each on 32 vCPUs (AMD EPYC, Intel Xeon).", "vibrations with outer waters by B3LYP-D4 in C-PCM water, in PySCF, 16 runs (50 to 66 atoms): 1,319 to 6,565 s each on 32 vCPUs (AMD EPYC, Intel Xeon).", "a search by a learned potential (OrbMol-v2, with a cheap continuum), with single points by B3LYP-D4 in C-PCM water in PySCF (14 atoms): 129 s on 16 vCPUs (AMD EPYC).", "def2-TZVPD single points in PySCF, in three functionals in SMD water, 3 runs (50 atoms): 1,059 to 1,261 s each on 16 vCPUs (AMD EPYC, Intel Xeon).", "a search by a learned potential (OrbMol-v2, with a cheap continuum), with single points and forces by B3LYP-D4 in C-PCM water in PySCF (39 atoms): 1,330 s on 16 vCPUs (AMD EPYC).", "relaxation of the likeliest forms by B3LYP-D4 in C-PCM water, in PySCF (36 atoms): 2,030 s on 16 vCPUs (Intel Xeon).", "def2-TZVPD single points in PySCF, in four functionals in SMD water, and in ωB97M-V also in C-PCM and a vacuum, 3 runs (27 to 33 atoms): 704 to 1,273 s each on 8 vCPUs (AMD EPYC).", "def2-TZVPD single points in PySCF, in four functionals in SMD water, and in ωB97M-V also in C-PCM and a vacuum (36 atoms): 928 s on 16 vCPUs (AMD EPYC).", "vibrations by B3LYP-D4 in C-PCM water, in PySCF (33 atoms): 1,487 s on 32 vCPUs (Intel Xeon).", "a search for forms with more bound waters by a learned potential (OrbMol-v2, with a cheap continuum), with single points by B3LYP-D4 in C-PCM water in PySCF (33 atoms): 146 s on 8 vCPUs (AMD EPYC).", "relaxation with outer waters by B3LYP-D4 in C-PCM water, in PySCF, 2 runs (66 to 69 atoms): 970 to 1,217 s each on 32 vCPUs (AMD EPYC).", "def2-TZVPD single points in PySCF, in three functionals in SMD water (69 atoms): 1,473 s on 60 vCPUs (Intel Xeon)."]}